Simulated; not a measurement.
{"formula": "La9Ru4In5", "space_group": "I4/mmm", "property": "surface energy and work function", "of": {"face": "(1 0 1)", "terminations": ["La, with Ru at 1.54 Å beneath it as cut", "La, with In at 0.53 Å and Ru at 1.54 Å beneath it as cut"]}, "method": {"name": "r²SCAN on a slab", "program": "dft", "known_error": "In our r²SCAN tests, work functions were 0.2 eV too low on average and up to 0.7 (37 faces of 16 crystals), and five elements' mean surface energies within 21% of measurement; compounds' are untested."}, "notes": ["The surface stress is rough: in our test on one face of a metal, it went from 0.8 to 1.9 N/m with the mesh and the thickness.", "The cut isn't flat, but goes round some atoms.", "The cut breaks 17.4 La–In (3.46 to 4.18 Å), 10.7 La–La (3.33 to 3.51 Å), 10.7 La–Ru (3.36 Å) and 1.3 Ru–Ru (3.30 Å) bonds per nm², for the two new faces together.", "The slab's two sides differ, so its energy and stress are their means, and any pair of numbers is in the order of the terminations.", "The slab is bare and stoichiometric. A learned potential (PET-OMat) chose its cut and starting positions, from which r²SCAN relaxed it, with its middle held. A reconstruction may have been missed, and no other thickness was tried."], "values": {"mean_surface_energy_J_per_m2": 0.85, "work_function_eV": [2.3, 2.5], "mean_tensile_surface_stress_averaged_over_directions_N_per_m": 0.8, "outer_atoms_move_out_from_slab_middle_A": [{"La": 0.07}, {"La": 0.1}]}, "structure": {"cell": {"a": 10.884, "c": 8.368}, "sites": [["La", "2a", 0, 0, 0], ["La", "16n", 0, 0.2788, 0.3011], ["Ru", "8i", 0.3484, 0, 0], ["In", "2b", 0, 0, 0.5], ["In", "8h", 0.2196, 0.2196, 0]], "relaxed_in": "r²SCAN", "starting_structure": "a calculated one from the Open Quantum Materials Database", "slab": {"atoms": 36, "thickness_A": 13.3, "surface_cell": {"a": 8.76, "b": 8.76, "gamma": 76.8}}}, "ground_state": {"method": "r²SCAN", "program": "dft", "energy_above_hull_meV_per_atom": 0, "magnetic_order": "none"}, "notes_on_the_results": {"notes": ["Another cut of this face gives 0.87 J/m², as the mean of its two sides."]}, "run_times": {"this_property": ["The learned potential PET-OMat, first guess at the structure, which DFT may not use (18 atoms): 11 s on 4 vCPUs (AMD EPYC).", "The learned potential PET-OMat, screening and relaxations of candidate slabs, 3 runs (at most 112 atoms): from 80 s (1 face) to 5.7 min (12 faces) on 16 vCPUs (AMD EPYC), summing to 8.9 min.", "r²SCAN relaxation in a fixed cell, 5 runs (cell with vacuum): from 64 s (54 atoms, 16 k-points, 5 steps) to 2.8 min (36 atoms, 25 k-points, 8 steps) on 16 vCPUs (AMD EPYC), summing to 9.2 min.", "r²SCAN single point, 8 runs: from 44 s (54 atoms, 25 k-points, cell with vacuum) to 2.1 min (18 atoms, 400 k-points) on 16 vCPUs (AMD EPYC), summing to 10 min.", "Together these used 7.6 vCPU-hours.", "These runs were for 5 cuts of its faces together."]}}